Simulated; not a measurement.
{"formula": "BeAl2O4", "space_group": "Pnma", "property": "the band gap in LAK, TASK, mTASK or HLE17, semilocal stand-ins for a hybrid", "method": {"name": "a meta-GGA made for gaps, starting from the crystal as relaxed in r²SCAN", "program": "VASP 6.6.1", "settings": {"functional": "TASK"}, "run_in": "TASK", "in_general": "Each meta-GGA is self-consistent on the ground state's structure and magnetic order, without spin–orbit coupling. In our tests against measured gaps, mean errors for s–p semiconductors and wide-gap insulators were: TASK +0.1 and −0.5 eV, mTASK +0.4 and +0.5, LAK −0.2 and −2.4, HLE17 −0.3 and −1.7, and r²SCAN −0.6 and −2.5. All were low for oxides with empty d shells, and TASK averaged −0.7 in oxides and fluorides. VASP gives the levels, and our own scripts find the band edges. Any check in GPAW calls Libxc through a wrapper of our own for LAK and HLE17, and makes some of its PAW files afresh."}, "structure": {"cell": {"a": 9.403, "b": 5.473, "c": 4.422}, "sites": [["Be", "4c", 0.0925, 0.25, 0.4328], ["Al", "4a", 0, 0, 0], ["Al", "4c", 0.2726, 0.25, 0.9949], ["O", "4c", 0.0903, 0.25, 0.7868], ["O", "4c", 0.4333, 0.25, 0.241], ["O", "8d", 0.1632, 0.0157, 0.2568]], "relaxed_in": "r²SCAN", "starting_structure": "a measured one from the Crystallography Open Database"}, "values": {"band_gap_in_TASK_in_eV": 8.9, "excess_of_the_least_direct_gap_over_the_band_gap_in_TASK_in_eV": 0}, "notes_on_the_results": {"notes": ["Band gap in TASK, by VASP, on the structure that r²SCAN gave: 8.90 eV, direct, at Γ.", "Band gap in r²SCAN itself, by our DFT code in the ground state: 7.35 eV, direct, at Γ."]}, "run_times": {"this_calculation": ["VASP, TASK ground state and band-edge search (28 atoms, 48 k-points): 4.3 min on 16 vCPUs (Intel Xeon)."]}}